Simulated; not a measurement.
{"formula": "MgHg2Cl6", "space_group": "P-1", "property": "Bader charges", "method": {"name": "r²SCAN+rVV10, with Bader's analysis of the density", "program": "our DFT code", "known_error": "In our tests on over 100 crystals, our DFT code's and VASP's mean charges of an element differed by 0.01 e in the median, and by about 0.3 e at most, in perchlorates, where our DFT code's match a calculation with all the electrons."}, "notes": ["Sites are numbered by element in the order of the structure's list, and are given only where an element's atoms differ by 0.05 e or more.", "A Bader charge is not an oxidation state: in a salt it's usually smaller, and in an alloy it also counts how the atoms share the space.", "Our own script averages the atoms' charges, and gives any maximum of the density on a bond between two like atoms of a non-metal or metalloid to those atoms.", "The values leave out spin–orbit coupling.", "The remaining notes are on the crystal's structure and ground state.", "The gap of a halide in r²SCAN+rVV10 is typically 25 to 35% too narrow, by our tests."], "values": {"mean_charges_e": {"Mg": 1.74, "Hg": 0.94, "Cl": -0.6}, "charges_of_unlike_sites_e": {"Cl1": -0.57, "Cl2": -0.45, "Cl3": -0.8}, "mean_basin_volumes_Å3": {"Mg": 5.7, "Hg": 20.6, "Cl": 29.4}}, "structure": {"cell": {"a": 3.794, "b": 6.454, "c": 9.373, "alpha": 78.9, "beta": 84, "gamma": 86.33}, "sites": [["Mg", "1a", 0, 0, 0], ["Hg", "2i", 0.3537, 0.4263, 0.3198], ["Cl", "2i", 0.0399, 0.3744, 0.8488], ["Cl", "2i", 0.2539, 0.7555, 0.5075], ["Cl", "2i", 0.4467, 0.1001, 0.1491]], "relaxed_in": "r²SCAN+rVV10", "starting_structure": "a calculated one from the Alexandria database"}, "ground_state": {"method": "r²SCAN+rVV10", "program": "our DFT code", "energy_above_hull_meV_per_atom": 35, "magnetic_order": "none"}, "run_times": {"this_property": ["Our DFT code, r²SCAN+rVV10 single point with Bader charges (9 atoms, 180 k-points): 12 s on 16 vCPUs (Intel Xeon)."]}}